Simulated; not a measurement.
{"formula": "Y6Ru5Cu", "space_group": "Cmmm", "property": "plasma frequency and Fermi velocity", "method": {"name": "r²SCAN", "program": "The DFT code and BoltzTraP2 26.3.1", "known_error": "In our tests on 28 metals, its plasma frequencies missed the measured ones by 13% in the median and were mostly too high, most of all in the magnets Fe and FeSn, at 1.7 and 2.6 times the measured."}, "notes": ["BoltzTraP2 interpolated the bands from 2620 irreducible k-points. The sums over the Fermi surface are at 300 K, without spin–orbit coupling. The plasma frequency is Drude's, unscreened. All electrons are taken to have one mean free path λ, which isn't calculated. Correlations that make electrons heavier are left out."], "values": {"plasma_frequency_eV": 4.52, "rms_fermi_velocity_1e5_m_per_s": 5.48, "resistivity_times_mean_free_path_1e-16_ohm_m2": 14.3, "lowest_plasma_frequency_eV": 4.27, "highest_plasma_frequency_eV": 4.8, "resistivity_times_mean_free_path_along_best_axis_1e-16_ohm_m2": 12.8, "resistivity_times_mean_free_path_along_worst_axis_1e-16_ohm_m2": 15.5}, "structure": {"cell": {"a": 4.819, "b": 14.413, "c": 6.799}, "sites": [["Y", "4k", 0, 0, 0.2451], ["Y", "8n", 0, 0.3313, 0.2476], ["Ru", "2b", 0.5, 0, 0], ["Ru", "4i", 0, 0.1659, 0], ["Ru", "4j", 0, 0.1652, 0.5], ["Cu", "2c", 0.5, 0, 0.5]], "relaxed_in": "r²SCAN", "starting_structure": "a calculated one from the Alexandria database"}, "ground_state": {"method": "r²SCAN", "program": "dft", "energy_above_hull_meV_per_atom": 15, "magnetic_order": "none"}, "notes_on_the_results": {"notes": ["The plasma frequency is 4.80 eV along a, 4.47 along b and 4.27 along c, with a root mean square of 4.52. On their own k-mesh, these sums have 0.51 states per eV and atom at the Fermi level.", "The resistivity times λ is 12.8 × 10⁻¹⁶ Ω m² along a, 15.0 along b and 15.5 along c, with a harmonic mean of 14.3."]}, "run_times": {"this_property": ["r²SCAN single point with band energies, 11 runs (12 atoms, 192 k-points): from 12 s (bands at 70 k-points) to 61 s (bands at 1,050 k-points) on 16 vCPUs (AMD EPYC), summing to 5.2 min.", "BoltzTraP2, band interpolation and Boltzmann transport, 5 runs (12 atoms, 8 bands): from 6 s (70 irreducible k-points) to 53 s (2,620 irreducible k-points) on 4 vCPUs (AMD EPYC), summing to 81 s.", "Together these used 88 vCPU-minutes."]}}